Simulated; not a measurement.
{"formula": "La2FeCo3", "space_group": "Cmcm", "property": "magnetic moments under pressure", "method": {"name": "r²SCAN, from cells of slightly less and more volume with the shape and atoms relaxed, at 0 K", "program": "dft", "known_error": "In our tests of r²SCAN on three strongly magnetic metals, the net moment's fall with pressure was within 12% of the measured one in two of them, but three times too small in YFe₂, and in 29 crystals whose d ln m/d ln V was 1 or more, another meta-GGA found no magnetic order in half, and typically differed by a factor of two in the rest."}, "notes": ["The remaining notes are on the crystal's structure and ground state.", "r²SCAN puts the magnetic metals Cr, Fe and Co too low in energy beside many of their compounds, so one that has been made can seem unstable, most of all where that element is among its competing phases.", "r²SCAN can give a metal moments that are too large, or that the real one lacks, and can choose the wrong order."], "caution": "The crystal's structure or ground state is in some doubt; see the notes after the results.", "values": {"log_moment_slope_with_log_volume": 0.83, "hydrostatic_bulk_modulus_GPa": 67.0}, "structure": {"cell": {"a": 5.205, "b": 9.893, "c": 8.165}, "sites": [["La", "8f", 0, 0.3338, 0.0559], ["Fe", "4a", 0, 0, 0], ["Co", "4c", 0, 0.8405, 0.25], ["Co", "8g", 0.2301, 0.0789, 0.25]], "relaxed_in": "r²SCAN", "starting_structure": "a guess, made by putting other elements into a known structure and scaling its cell"}, "ground_state": {"method": "r²SCAN", "program": "dft", "energy_above_hull_meV_per_atom": 204, "magnetic_order": "antiferromagnetic"}, "notes_on_the_results": {"notes": ["With 2% less and more volume (steps of 0.02 in ln V), and the shape and atoms relaxed, in the same magnetic order, the pressure changes by +1.40 and −1.28 GPa, which is a bulk modulus of 67.0 GPa. Each 1% of volume changes a by 0.41%, b by 0.38% and c by 0.21%.", "The integral of the spin density's size, which is 1.54 μB per atom, changes by −1.74% when squeezed and by +1.59% when stretched, so d ln m/d ln V is 0.83.", "The remaining notes are on the crystal's structure and ground state.", "The crystal's relaxation began in space group P6_3/mmc with 12 atoms in the primitive cell, and didn't keep that symmetry.", "Against the structure on which the magnetic orders were first compared, the lowest one's relaxation strains the crystal by up to 6.7% and shifts atoms by up to 0.11 Å."]}, "run_times": {"this_property": ["r²SCAN relaxation in a fixed cell, 6 runs (24 atoms, 224 k-points, spin-polarised): from 74 s (5 steps) to 2.3 min (3 steps) on 16 vCPUs, summing to 11 min."]}}